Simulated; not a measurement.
{"formula": "Ce3Ga3Ge2O10S3", "space_group": "P-62c", "property": "formation and cohesive energy", "units": {"formation energy": "eV per atom", "cohesive energy": "eV per atom"}, "notes": ["These energies are for 0 K, without zero-point motion, and without spin–orbit coupling unless their method names it.", "The starting structure is from Yan et al., Dalton Transactions, 2025, doi:10.1039/d5dt01100k.", "Each ground state has the lowest of a few collinear magnetic orders, which needn't be the real crystal's.", "A method without structure_from relaxed the crystal itself. Its time sums all of its runs on this crystal, with any search of magnetic orders. A method with structure_from starts from that ground state, whose runs its time leaves out, and so does one with relaxed_again_from, which then relaxes the crystal by its own method. Runs on elements and free atoms, which many crystals share, are mostly left out too. Machines differ, so like runs' times can differ severalfold. K-points are counted before symmetry."], "notes_on_several_methods": [{"methods": ["LDA", "PBE in VASP 6.6.1", "PBEsol", "BEEF-vdW", "optB86b-vdW", "optB88-vdW", "PBE+D3", "rev-vdW-DF2", "rVV10", "vdW-DF-cx", "vdW-DF2", "vdW-DF3-opt2"], "note": "The ground state's runs didn't search the filling of the open d or f shell, so a state of lower energy, perhaps with a gap, may have been missed."}], "calculated": {"the local density approximation": [{"method": "LDA", "program": "our DFT code", "notes": ["Its PAW files were made for PBE, and in tests two programs' LDA formation energies typically differed by 0.01 eV per atom, and by 0.02 in oxides."], "values": {"formation energy": -2.288}, "magnetic_order": "ferromagnetic", "vCPU_hours": 99, "longest_run": "Our DFT code, LDA single point, with its SCF unconverged (84 atoms, 126 k-points, spin-polarised): 2.7 h on 16 vCPUs (Intel Xeon)"}], "GGAs": [{"method": "BLYP", "program": "our DFT code", "values": {"formation energy": -2.159}, "magnetic_order": "ferromagnetic, undecided", "vCPU_hours": 682, "longest_run": "Our DFT code, BLYP relaxation (84 atoms, 100 k-points, spin-polarised, 6 steps): 5.5 h on 32 vCPUs (Intel Xeon)"}, {"method": "PBE", "program": "VASP 6.6.1", "values": {"formation energy": -2.068}, "magnetic_order": "ferromagnetic, undecided"}, {"method": "PBE", "program": "Our DFT code and perhaps", "values": {"formation energy": -2.076}, "magnetic_order": "ferromagnetic, undecided", "vCPU_hours": 750, "longest_run": "Our DFT code, PBE relaxation, unfinished (84 atoms, 100 k-points, spin-polarised): 20 h on 16 vCPUs (AMD EPYC)"}, {"method": "PBEsol", "program": "our DFT code", "values": {"formation energy": -2.108}, "magnetic_order": "ferromagnetic, undecided", "vCPU_hours": 170, "longest_run": "Our DFT code, PBEsol single point, with its SCF unconverged (84 atoms, 126 k-points, spin-polarised): 4.9 h on 16 vCPUs (AMD EPYC)"}, {"method": "PBEsol", "program": "VASP 6.6.1", "values": {"formation energy": -2.11}, "magnetic_order": "ferromagnetic, undecided"}, {"method": "revPBE", "program": "our DFT code", "values": {"formation energy": -1.969}, "magnetic_order": "ferromagnetic, undecided", "vCPU_hours": 273, "longest_run": "Our DFT code, revPBE single point (84 atoms, 32 k-points, spin-polarised, light settings): 2.2 h on 32 vCPUs (Intel Xeon)"}, {"method": "RPBE", "program": "our DFT code", "values": {"formation energy": -1.966}, "magnetic_order": "ferrimagnetic", "vCPU_hours": 598, "longest_run": "Our DFT code, RPBE relaxation (84 atoms, 100 k-points, spin-polarised, 10 steps): 6.3 h on 32 vCPUs (AMD EPYC)"}], "GGAs with dispersion forces": [{"method": "BEEF-vdW", "program": "VASP 6.6.1", "values": {"formation energy": -2.127}, "magnetic_order": "ferromagnetic, undecided"}, {"method": "optB86b-vdW", "program": "VASP 6.6.1", "values": {"formation energy": -2.201}, "magnetic_order": "ferromagnetic, undecided"}, {"method": "optB88-vdW", "program": "VASP 6.6.1", "values": {"formation energy": -2.264}, "magnetic_order": "ferromagnetic, undecided"}, {"method": "PBE+D3", "program": "our DFT code", "values": {"formation energy": -2.119}, "magnetic_order": "ferrimagnetic, undecided", "vCPU_hours": 777, "longest_run": "Our DFT code, PBE+D3 relaxation (84 atoms, 3×3×3 k-mesh, spin-polarised, 16 steps): 8.4 h on 32 vCPUs (Intel Xeon)"}, {"method": "rev-vdW-DF2", "program": "VASP 6.6.1", "values": {"formation energy": -2.189}, "magnetic_order": "ferromagnetic, undecided"}, {"method": "revPBE+D3", "program": "our DFT code", "values": {"formation energy": -2.062}, "magnetic_order": "ferrimagnetic", "vCPU_hours": 608, "longest_run": "Our DFT code, revPBE+D3 relaxation (84 atoms, 3×3×3 k-mesh, spin-polarised, 21 steps): 5.7 h on 32 vCPUs (AMD EPYC)"}, {"method": "rVV10", "program": "VASP 6.6.1", "values": {"formation energy": -2.211}, "magnetic_order": "ferromagnetic, undecided"}, {"method": "vdW-DF-cx", "program": "VASP 6.6.1", "values": {"formation energy": -2.152}, "magnetic_order": "ferromagnetic, undecided"}, {"method": "vdW-DF2", "program": "VASP 6.6.1", "values": {"formation energy": -2.29}, "magnetic_order": "ferromagnetic, undecided"}, {"method": "vdW-DF3-opt2", "program": "VASP 6.6.1", "values": {"formation energy": -2.212}, "magnetic_order": "ferromagnetic, undecided"}], "meta-GGAs": [{"method": "LAK", "program": "VASP 6.6.1", "values": {"formation energy": -2.415}, "magnetic_order": "ferromagnetic, undecided"}, {"method": "r²SCAN", "program": "our DFT code", "values": {"formation energy": -2.361, "cohesive energy": 5.48}, "magnetic_order": "ferromagnetic, undecided", "vCPU_hours": 619, "longest_run": "Our DFT code, r²SCAN relaxation (84 atoms, 3×3×3 k-mesh, spin-polarised, 21 steps): 5.8 h on 32 vCPUs (AMD EPYC)"}, {"method": "r²SCAN+D3", "program": "our DFT code", "values": {"formation energy": -2.38}, "magnetic_order": "ferromagnetic, undecided", "vCPU_hours": 739, "longest_run": "Our DFT code, r²SCAN+D3 single point (84 atoms, 32 k-points, spin-polarised, light settings): 3.5 h on 32 vCPUs (Intel Xeon)"}, {"method": "r²SCAN+D4", "program": "our DFT code", "values": {"formation energy": -2.396}, "magnetic_order": "ferrimagnetic, undecided", "vCPU_hours": 365, "longest_run": "Our DFT code, r²SCAN+D4 relaxation (84 atoms, 3×3×3 k-mesh, spin-polarised, 16 steps): 4.0 h on 32 vCPUs (AMD EPYC)"}, {"method": "r²SCAN+rVV10", "program": "our DFT code", "values": {"formation energy": -2.392, "cohesive energy": 5.63}, "magnetic_order": "ferrimagnetic, undecided", "vCPU_hours": 523, "longest_run": "Our DFT code, r²SCAN+rVV10 relaxation (84 atoms, 3×3×3 k-mesh, spin-polarised, 15 steps): 4.3 h on 32 vCPUs (AMD EPYC)"}, {"method": "SCAN", "program": "VASP 6.6.1", "values": {"formation energy": -2.323}, "magnetic_order": "antiferromagnetic"}], "hybrid functionals": [{"method": "B3LYP", "program": "our DFT code", "notes": ["Elemental Ce has several states of the f electrons in B3LYP, and we haven't checked that the lowest is found. So a formation energy is less sure than usual."], "values": {"formation energy": -2.376}, "magnetic_order": "ferromagnetic, undecided", "vCPU_hours": 343, "longest_run": "Our DFT code, B3LYP relaxation (42 atoms, 2×2×2 k-mesh, spin-polarised, 12 steps): 4.5 h on 32 vCPUs (Intel Xeon)", "notes_on_the_results": {"notes": ["Its formation energy is from double hcp Ce (space group P6_3/mmc, ferromagnetic in the lowest state that our search found in B3LYP; B3LYP puts this form 18 meV per atom lower than fcc Ce), α-Ga (space group Cmce), Ge (space group Fd-3m), O₂ molecules and orthorhombic S₈ (space group Fddd)."]}}, {"method": "HSE06", "program": "our DFT code", "notes": ["Elemental Ce has several states of the f electrons in HSE06, and we haven't checked that the lowest is found. So a formation energy is less sure than usual."], "values": {"formation energy": -2.292}, "magnetic_order": "ferromagnetic, undecided", "vCPU_hours": 199, "longest_run": "Our DFT code, HSE06 relaxation (42 atoms, 2×2×2 k-mesh, spin-polarised, 12 steps): 2.2 h on 32 vCPUs (AMD EPYC)", "notes_on_the_results": {"notes": ["Its formation energy is from distorted fcc Ce (space group I4/mmm, ferromagnetic in the lowest state that our search found in HSE06), α-Ga (space group Cmce), Ge (space group Fd-3m), O₂ molecules and orthorhombic S₈ (space group Fddd)."]}}, {"method": "HSE06+D3", "program": "our DFT code", "notes": ["Elemental Ce has several states of the f electrons in HSE06+D3, and we haven't checked that the lowest is found. So a formation energy is less sure than usual."], "values": {"formation energy": -2.35}, "magnetic_order": "ferrimagnetic, undecided", "vCPU_hours": 310, "longest_run": "Our DFT code, HSE06+D3 relaxation (42 atoms, 12 k-points, spin-polarised, 10 steps): 2.4 h on 32 vCPUs (AMD EPYC)", "notes_on_the_results": {"notes": ["Its formation energy is from distorted fcc Ce (space group I4/mmm, ferromagnetic in the lowest state that our search found in HSE06+D3), α-Ga (space group Cmce), Ge (space group Fd-3m), O₂ molecules and orthorhombic S₈ (space group Fddd)."]}}, {"method": "HSEsol", "program": "our DFT code", "notes": ["Elemental Ce has several states of the f electrons in HSEsol, and we haven't checked that the lowest is found. So a formation energy is less sure than usual."], "values": {"formation energy": -2.353}, "magnetic_order": "ferromagnetic, undecided", "vCPU_hours": 179, "longest_run": "Our DFT code, HSEsol relaxation (42 atoms, 2×2×2 k-mesh, spin-polarised, 11 steps): 1.7 h on 32 vCPUs (AMD EPYC)", "notes_on_the_results": {"notes": ["Its formation energy is from fcc Ce (space group Fm-3m, ferromagnetic in the lowest state that our search found in HSEsol), α-Ga (space group Cmce), Ge (space group Fd-3m), O₂ molecules and orthorhombic S₈ (space group Fddd)."]}}, {"method": "PBE0", "program": "our DFT code", "notes": ["Elemental Ce has several states of the f electrons in PBE0, and we haven't checked that the lowest is found. So a formation energy is less sure than usual."], "values": {"formation energy": -2.311}, "magnetic_order": "ferromagnetic, undecided", "vCPU_hours": 208, "longest_run": "Our DFT code, PBE0 relaxation (42 atoms, 2×2×2 k-mesh, spin-polarised, 10 steps): 1.9 h on 32 vCPUs (AMD EPYC)", "notes_on_the_results": {"notes": ["Its formation energy is from double hcp Ce (space group P6_3/mmc, ferromagnetic in the lowest state that our search found in PBE0; PBE0 puts this form 16 meV per atom lower than fcc Ce), α-Ga (space group Cmce), Ge (space group Fd-3m), O₂ molecules and orthorhombic S₈ (space group Fddd)."]}}, {"method": "r²SCAN0", "program": "our DFT code", "notes": ["Elemental Ce has several states of the f electrons in r²SCAN0, and we haven't checked that the lowest is found. So a formation energy is less sure than usual."], "values": {"formation energy": -2.478}, "magnetic_order": "ferromagnetic, undecided", "vCPU_hours": 260, "longest_run": "Our DFT code, r²SCAN0 relaxation (42 atoms, 2×2×2 k-mesh, spin-polarised, 12 steps): 3.4 h on 32 vCPUs (Intel Xeon)", "notes_on_the_results": {"notes": ["Its formation energy is from distorted fcc Ce (space group I4/mmm, ferromagnetic in the lowest state that our search found in r²SCAN0), α-Ga (space group Cmce), Ge (space group Fd-3m), O₂ molecules and orthorhombic S₈ (space group Fddd)."]}}, {"method": "r²SCANh", "program": "our DFT code", "notes": ["Elemental Ce has several states of the f electrons in r²SCANh, and we haven't checked that the lowest is found. So a formation energy is less sure than usual."], "values": {"formation energy": -2.431}, "magnetic_order": "ferromagnetic, undecided", "vCPU_hours": 161, "longest_run": "Our DFT code, r²SCANh relaxation (42 atoms, 2×2×2 k-mesh, spin-polarised, 10 steps): 76 min on 32 vCPUs (AMD EPYC)", "notes_on_the_results": {"notes": ["Its formation energy is from double hcp Ce (space group P6_3/mmc, ferrimagnetic in the lowest state that our search found in r²SCANh; r²SCANh puts this form 228 meV per atom lower than fcc Ce), α-Ga (space group Cmce), Ge (space group Fd-3m), O₂ molecules and orthorhombic S₈ (space group Fddd)."]}}]}, "without_a_value": [{"methods": ["AM05 in VASP"], "why": "It ran, and gave no value of this that we count. Its report says: Elemental O couldn't be calculated in AM05, so there is no formation energy."}, {"methods": ["r²SCAN in ABINIT"], "why": "Our set-up doesn't run it."}, {"methods": ["revTPSS in VASP", "MS2 in VASP"], "why": "It gave no result. It was stopped before it finished."}, {"methods": ["r²SCAN-L in VASP"], "why": "Our set-up doesn't run it."}, {"methods": ["OFR2 in VASP"], "why": "Our set-up doesn't run it."}], "notes_on_the_results": {"notes": ["The starting structure is a measured one, from a paper's table, with 42 atoms in the primitive cell."], "notes_on_several_methods": [{"methods": ["revPBE", "B3LYP", "HSE06", "HSE06+D3", "HSEsol", "PBE0", "r²SCAN0", "r²SCANh"], "note": "Its relaxed structure has space group Ama2, to within 0.1 Å."}, {"methods": ["RPBE", "PBE+D3", "revPBE+D3", "r²SCAN+rVV10", "HSE06+D3"], "note": "Its ground state is ferrimagnetic by opposed spins, unequal in size or number, on sites that are all alike in the starting structure."}, {"methods": ["PBE+D3", "revPBE+D3", "r²SCAN in our DFT code", "r²SCAN+D3", "r²SCAN+D4", "r²SCAN+rVV10"], "note": "Its relaxed structure has space group C2."}]}}